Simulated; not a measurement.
{"formula": "BaCaSi", "space_group": "Pnma", "property": "band gap under pressure", "method": {"name": "r²SCAN, from cells of slightly less and more volume with the shape and atoms relaxed, at 0 K", "program": "dft", "known_error": "In our tests of r²SCAN on nine mostly stiff crystals without moments, the gap's dE/d ln V was on average 1.0 eV from the measured one and its dE/dP 7 meV per GPa, though a soft crystal's error per GPa can be many times that."}, "caution": "The crystal's structure or ground state is in some doubt; see the notes after the results.", "values": {"gap_slope_with_pressure_meV_per_GPa": -47.7, "gap_slope_with_log_volume_eV": 1.58, "least_direct_gap_slope_with_log_volume_eV": 1.58, "hydrostatic_bulk_modulus_GPa": 33.2}, "structure": {"cell": {"a": 8.569, "b": 5.076, "c": 9.125}, "sites": [["Ba", "4c", 0.0273, 0.25, 0.1768], ["Ca", "4c", 0.1418, 0.25, 0.5754], ["Si", "4c", 0.2825, 0.25, 0.8927]], "relaxed_in": "r²SCAN", "starting_structure": "a calculated one from the Materials Project"}, "ground_state": {"method": "r²SCAN", "program": "dft", "energy_above_hull_meV_per_atom": 0, "band_gap_eV": 0.44, "magnetic_order": "none"}, "notes_on_the_results": {"notes": ["With 2% less and more volume (steps of 0.02 in ln V), and the shape and atoms relaxed, the pressure changes by +0.69 and −0.64 GPa, which is a bulk modulus of 33.2 GPa. Each 1% of volume changes a by 0.32%, b by 0.30% and c by 0.38%.", "The r²SCAN gap changes by −34 meV when squeezed and by +29 meV when stretched, so dE/d ln V is 1.58 eV and dE/dP is −47.7 meV per GPa.", "The gap stays direct, so the least direct gap has nearly the same slope.", "The remaining notes are on the crystal's structure and ground state.", "In r²SCAN, a gap as narrow as this crystal's is often half the real one, or less."]}, "run_times": {"this_property": ["r²SCAN relaxation in a fixed cell, 6 runs (12 atoms, 90 k-points): from 5 s (1 step) to 18 s (5 steps) on 16 vCPUs, summing to 79 s.", "r²SCAN single point with band energies, 3 runs (12 atoms, bands at 46 k-points): from 4 s (60 k-points) to 7 s (54 k-points) on 16 vCPUs (AMD EPYC), summing to 17 s.", "Together these used 26 vCPU-minutes."]}}